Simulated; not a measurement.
{"formula": "NiCu2Au", "space_group": "P4/mmm", "property": "relaxed structure and formation energy", "method": {"name": "r²SCAN", "program": "dft", "known_error": "On alloys and other crystals with few anions or none in our tests, it missed measured formation enthalpies by 0.05 eV per atom and volumes by 1.5% on average. Its competing phases and elements may have used any of our builds. Put on one zero, their energies agreed within 0.13 meV per atom in nine of ten, but about one magnetic run in fifty ended in another state."}, "notes": ["A learned potential took the relaxation's first steps, and DFT finished it. No distortion of lower symmetry was looked for, except any that an order of spins or orbitals brings, so the crystal may be unstable against one.", "The values with spin–orbit coupling rest on a further run, with no atom moved. All the others leave it out.", "The hull is built from a list of measured and predicted phases of these elements, in the same method. Most of those were relaxed by a learned potential and then loosely by DFT, which in a few left the potential's cell as it was.", "In our tests the cohesive energies of 22 transition metals missed by 0.4 eV per atom on average, and a compound carries its elements' errors in proportion.", "The states at the Fermi level are averaged over about 0.1 eV.", "The formation energy is relative to ferromagnetic fcc Ni, fcc Cu and fcc Au."], "structure": {"cell": {"a": 2.827, "c": 6.35}, "sites": [["Ni", "1a", 0, 0, 0], ["Cu", "2h", 0.5, 0.5, 0.2186], ["Au", "1b", 0, 0, 0.5]], "relaxed_in": "r²SCAN", "before_relaxation": {"source": "a calculated one from the Alexandria database", "space_group": "P4/mmm", "cell": {"a": 2.801, "c": 6.741}, "sites": [["Ni", "1a", 0, 0, 0], ["Cu", "2h", 0.5, 0.5, 0.2199], ["Au", "1b", 0, 0, 0.5]]}}, "values": {"formation_energy_eV_per_atom": 0.043, "energy_above_hull_meV_per_atom": 78, "cohesive_energy_eV_per_atom": 3.92, "band_gap_eV": 0.0, "states_at_fermi_level_per_eV_per_atom": 0.36, "unenhanced_sommerfeld_coefficient_mJ_per_K2_per_mol_of_atoms": 0.84, "density_g_per_cm3": 12.52, "volume_Å3_per_atom": 12.69, "magnetic_order": "none", "formation_energy_with_spin_orbit_eV_per_atom": 0.035, "band_gap_with_spin_orbit_eV": 0.0, "states_at_fermi_level_with_spin_orbit_per_eV_per_atom": 0.36, "dimensions_of_bonding": 3, "is_polar": false, "nearest_neighbours_Å": {"Ni–Cu": 2.43, "Cu–Au": 2.68}, "neighbours": {"Ni": "8 Cu at 2.43 Å and 4 Ni at 2.83 Å", "Cu": "4 Ni at 2.43 Å, 4 Au at 2.68 Å and 5 Cu (1 at 2.78 and 4 at 2.83 Å)", "Au": "8 Cu at 2.68 Å and 4 Au at 2.83 Å"}, "shortest_distances_of_other_pairs_Å": {"Ni–Au": 3.17}, "lowest_mixture_of_other_formulas": [{"formula": "Cu3Au", "space_group": "Pm-3m", "share_of_atoms": 0.5, "formation_energy_eV_per_atom": -0.041, "structure_is_from": "the Materials Project"}, {"formula": "CuAu", "space_group": "P4/mmm", "share_of_atoms": 0.25, "formation_energy_eV_per_atom": -0.055, "structure_is_from": "the Materials Project"}, {"formula": "Ni", "share_of_atoms": 0.25}], "energy_above_that_mixture_meV_per_atom": 78}, "notes_on_the_results": {"notes": ["Another structure of this formula, one built by analogy with a form of PdCu₂Au, in space group Fm-3m, lies 21 meV per atom above the crystal.", "No lower state came from starting with parallel or opposed spins."]}, "run_times": {"relaxation_and_ground_state": ["The learned potential PET-OMat, first guess at the structure, which DFT may not use (4 atoms): 7 s on 4 vCPUs (Intel Xeon).", "r²SCAN single point, 11 runs: from 3 s (4 atoms, 600 k-points, light settings) to 13 s (8 atoms, 400 k-points, spin-polarised, light settings) on 4 vCPUs (AMD EPYC), summing to 72 s.", "r²SCAN relaxation (4 atoms, 726 k-points, 8 steps): 8 s on 4 vCPUs (AMD EPYC).", "r²SCAN relaxation (4 atoms, 4,046 k-points, 7 steps): 14 s on 16 vCPUs (Intel Xeon).", "r²SCAN single point with band energies (4 atoms, 800 k-points, bands at 378 k-points): 7 s on 4 vCPUs (AMD EPYC).", "r²SCAN single point with density of states (4 atoms, 3,600 k-points): 13 s on 4 vCPUs (AMD EPYC).", "r²SCAN+SOC single point with density of states (4 atoms, 3,600 k-points): 13 s on 16 vCPUs (AMD EPYC).", "Together these used 14 vCPU-minutes."]}}